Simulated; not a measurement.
{"formula": "Er2Ni2In", "space_group": "Cmmm", "property": "surface energy and work function", "of": {"face": "(0 0 1)", "terminations": ["2 Er, with Ni2In at 1.80 Å beneath it as cut", "Ni2In, with 2 Er at 1.80 Å beneath it as cut"]}, "method": {"name": "r²SCAN on a slab", "program": "our DFT code", "known_error": "In our r²SCAN tests, work functions were 0.2 eV too low on average and up to 0.7 (37 faces of 16 crystals), and five elements' mean surface energies within 21% of measurement; compounds' are untested."}, "notes": ["The slab has no spin, so any moment that Ni would take up at the face is left out.", "The surface stress is rough: in our test on one face of a metal, it went from 0.8 to 1.9 N/m with the mesh and the thickness.", "The cut breaks 22.1 Er–Ni (2.77 to 2.90 Å), 14.7 Er–In (3.29 Å), 7.4 Er–Er (3.60 Å) and 3.7 In–In (3.60 Å) bonds per nm², for the two new faces together.", "The slab's two sides differ, so its energy and stress are their means, and any pair of numbers is in the order of the terminations.", "The slab is bare and stoichiometric. A learned potential (PET-OMat) chose its cut and starting positions, from which r²SCAN relaxed it, with its middle held. A reconstruction may have been missed, and no other thickness was tried.", "The remaining notes are on the crystal's structure and ground state.", "Er is calculated as trivalent, with its 4f electrons held in the core, so their moment and levels are left out. Its PAW file is pslibrary's, regenerated with an added f projector that was set by agreement with VASP."], "values": {"mean_surface_energy_J_per_m2": 1.56, "work_function_eV": [3.21, 4.38], "mean_tensile_surface_stress_averaged_over_directions_N_per_m": 1.2, "outer_atoms_move_out_from_slab_middle_A": [{"Er": -0.13}, {"Ni": -0.01, "In": -0.05}]}, "structure": {"cell": {"a": 3.859, "b": 14.092, "c": 3.597}, "sites": [["Er", "4i", 0, 0.139, 0], ["Ni", "4j", 0, 0.3008, 0.5], ["In", "2c", 0.5, 0, 0.5]], "relaxed_in": "r²SCAN", "starting_structure": "a calculated one from the Materials Project", "slab": {"atoms": 20, "thickness_A": 14.4, "surface_cell": {"a": 3.86, "b": 7.31, "gamma": 74.7}}}, "ground_state": {"method": "r²SCAN", "program": "our DFT code", "energy_above_hull_meV_per_atom": 0, "magnetic_order_without_4f_moments": "none"}, "notes_on_the_results": {"notes": ["Another cut of this face gives 1.61 J/m²."]}, "run_times": {"this_property": ["The learned potential PET-OMat, first guess at the structure, which DFT may not use (5 atoms): 8 s on 4 vCPUs (AMD EPYC).", "The learned potential PET-OMat, screening and relaxations of candidate slabs, 3 runs (at most 112 atoms): from 26 s (1 face) to 87 s (12 faces) on 16 vCPUs, summing to 2.7 min.", "Our DFT code, r²SCAN relaxation in a fixed cell, 4 runs (cell with vacuum): from 28 s (20 atoms, 50 k-points, 4 steps) to 67 s (40 atoms, 30 k-points, 5 steps) on 16 vCPUs, summing to 3.1 min.", "Our DFT code, r²SCAN single point, 4 runs: from 64 s (5 atoms, 2,128 k-points) to 1.7 min (10 atoms, 224 k-points, cell with vacuum) on 4 vCPUs (Intel Xeon), summing to 5.0 min.", "Our DFT code, r²SCAN single point, 4 runs: from 26 s (10 atoms, 1,064 k-points) to 54 s (40 atoms, 56 k-points, cell with vacuum) on 16 vCPUs, summing to 2.7 min.", "Together these used 2.6 vCPU-hours.", "These runs were for 4 cuts of its faces together."]}}